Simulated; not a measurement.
{"formula": "SrZn2GaGe", "space_group": "Imm2", "property": "electric field gradients and quadrupole couplings", "method": {"name": "r²SCAN", "program": "dft", "known_error": "In our tests on 74 crystals, 83 quadrupole couplings of various elements lay typically 10% from the measured ones, and within 25% four times in five, though small ones can be far off."}, "notes": ["The gradients are for atoms at rest. Vzz is the tensor's principal value of largest size. A coupling is the size of eQVzz/h, for the isotope's tabulated quadrupole moment Q (Stone, IAEA, INDC(NDS)-0833, 2021). A site's number counts its element's sites in the structure's order."], "caution": "Some of these results are doubtful; see the notes after them.", "values": {"sites": {"Sr": {"Vzz_1e21_V_per_m2": 2.4, "asymmetry": 0.13, "isotope": "87Sr", "quadrupole_coupling_size_MHz": 17.7, "highest_NQR_line_MHz": 2.95}, "Zn1": {"Vzz_1e21_V_per_m2": -1.22, "asymmetry": 0.43, "isotope": "67Zn", "quadrupole_coupling_size_MHz": 3.61, "highest_NQR_line_MHz": 1.05}, "Zn2": {"Vzz_1e21_V_per_m2": -4.23, "asymmetry": 0.05, "isotope": "67Zn", "quadrupole_coupling_size_MHz": 12.5, "highest_NQR_line_MHz": 3.74}, "Ga": {"Vzz_1e21_V_per_m2": -5.23, "asymmetry": 0.62, "Vzz_axis": "along c", "isotope": "69Ga", "quadrupole_coupling_size_MHz": 21.6, "highest_NQR_line_MHz": 11.5}, "Ge": {"Vzz_1e21_V_per_m2": 2.65, "asymmetry": 0.54, "isotope": "73Ge", "quadrupole_coupling_size_MHz": 12.6, "highest_NQR_line_MHz": 2.05}}}, "structure": {"cell": {"a": 4.236, "b": 4.322, "c": 10.979}, "sites": [["Sr", "2a", 0, 0, 0], ["Zn", "2a", 0, 0, 0.3817], ["Zn", "2b", 0, 0.5, 0.7517], ["Ga", "2b", 0, 0.5, 0.2553], ["Ge", "2a", 0, 0, 0.6124]], "relaxed_in": "r²SCAN", "starting_structure": "a calculated one from the Alexandria database"}, "ground_state": {"method": "r²SCAN", "program": "dft", "energy_above_hull_meV_per_atom": 29, "magnetic_order": "none"}, "notes_on_the_results": {"notes": ["By Löwdin's projections, Ga's p orbital along the axis of Vzz holds 0.89 electrons, and the two across it 0.85 each on average. These counts move charge from anions to cations, so they compare only between sites with like neighbours, and to about 0.03 electron. In our tests an imbalance of under 0.2 electron followed the gradient poorly.", "At Sr, Zn1, Zn2 and Ge, a coarser mesh of k-points may change the gradient by up to a quarter, or by 0.04 × 10²¹ V/m² where it is small.", "The remaining notes are on the crystal's structure and ground state.", "The crystal lies 29 meV per atom above another structure of this formula, one from OQMD in space group I4mm."]}, "run_times": {"this_property": ["r²SCAN single point with electric field gradients (5 atoms, 3,840 k-points): 25 s on 16 vCPUs (AMD EPYC).", "r²SCAN single point with electric field gradients (5 atoms, 1,944 k-points): 53 s on 4 vCPUs (AMD EPYC).", "r²SCAN single point (5 atoms, 864 k-points): 31 s on 4 vCPUs (AMD EPYC).", "Together these used 12 vCPU-minutes."]}}